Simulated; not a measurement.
{"formula": "Ag3PTe4", "space_group": "Pmn2_1", "property": "Seebeck coefficient against doping and temperature", "of": {"carriers": "holes"}, "method": {"name": "Boltzmann equation at a constant relaxation time, on HSE06's bands with spin–orbit coupling, as our own script fitted them to its levels and r²SCAN's", "program": "The DFT code and BoltzTraP2 26.3.1", "known_error": "In our tests on five undoped semimetals at 300 K, it had the wrong sign in two, and missed the measured coefficients by 8 to 79 μV/K, while it gave another, Fe₂VAl, a false gap of about 1 eV. In later tests with the DFT code on ScAs and WSi₂, whose bands overlap by over 1 eV, it had the right signs, and missed their small coefficients by up to 7 μV/K. In our tests on 16 doped crystals with gaps under 1 eV in r²SCAN, it missed 66 measured coefficients by 20 μV/K in the median, and nine in ten by under 70. Our checks add no k-points between the lines that a note describes, so a value can occasionally be off by several times what they show, above all where many bands cross near an edge, as in a supercell."}, "notes": ["The undoped values hang on the gap, and the coefficient above all on the assumption that electrons and holes have the same relaxation time. At 300 K they hold only for a perfect crystal, since a real one's defects can outnumber so few carriers.", "Each mass is that of one parabolic band with as many holes and the same conductivity or Seebeck coefficient. Those are of the holes alone, and count the undoped crystal's own among them.", "The values without an axis are for grains of all orientations side by side.", "While one sign of carrier conducts, the coefficient depends on how the relaxation time changes with energy, and not on its length. The second set of values has scattering in proportion to the density of states, which in doped crystals missed measurements by more, nearly always falling short, and sometimes had the wrong sign.", "Doping only moves the Fermi level in the static crystal's bands, which is crude at 10²¹ per cm³. Phonon drag and polarons are left out, and whether the crystal can be so doped or so heated isn't calculated.", "The remaining notes are on the crystal's structure and ground state.", "The ground state's two gaps alone don't show whether spin–orbit coupling has inverted the bands.", "r²SCAN+rVV10 puts Cu's and Ag's filled d levels too high, so such a compound's gap is typically 0.6 to 1.1 eV too narrow, and can close.", "With spin–orbit coupling a gap in r²SCAN+rVV10 is usually too narrow, unless the bands are inverted, so it needn't be nearer the real one than the gap without."], "caution": "Some of these results are doubtful; see the notes after them.", "values": {"net_doping_per_cm3": [1e+18, 1e+19, 1e+20, 1e+21], "seebeck_coefficient_microvolt_per_K": {"300 K": [351, 177, 60, 45], "600 K": [451, 277, 126, 76], "900 K": [138, 328, 189, 98]}, "seebeck_coefficient_with_scattering_by_density_of_states_microvolt_per_K": {"300 K": [null, null, 12, -5], "600 K": [347, null, 45, -10], "900 K": [null, 221, 84, -5]}, "seebeck_coefficient_by_axis_microvolt_per_K": {"a": {"300 K": [null, 170, 50, 57], "600 K": [443, 264, 114, 91], "900 K": [168, 322, 184, 112]}, "b": {"300 K": [363, 193, 73, 26], "600 K": [468, 299, 140, 48], "900 K": [169, 342, 194, 69]}, "c": {"300 K": [359, 190, 73, 33], "600 K": [458, 298, 142, 62], "900 K": [17, 327, 200, 88]}}, "conductivity_over_relaxation_time_1e18_per_ohm_m_s": {"300 K": [null, 0.85, 5.6, 29], "600 K": [0.071, 0.66, 5.0, 28], "900 K": [0.19, 0.54, 4.3, 26]}, "conductivity_over_relaxation_time_by_axis_1e18_per_ohm_m_s": {"a": {"300 K": [null, 1.7, 10, 49], "600 K": [0.14, 1.3, 8.7, 49], "900 K": [0.32, 0.98, 7.5, 47]}, "b": {"300 K": [0.051, 0.47, 4.0, 21], "600 K": [0.044, 0.42, 3.7, 20], "900 K": [0.13, 0.37, 3.1, 18]}, "c": {"300 K": [0.038, 0.35, 2.9, 16], "600 K": [0.033, 0.31, 2.7, 16], "900 K": [0.12, 0.28, 2.4, 15]}}, "undoped_seebeck_coefficient_microvolt_per_K": {"300 K": null, "600 K": -3, "900 K": 31}, "undoped_seebeck_coefficient_with_scattering_by_density_of_states_microvolt_per_K": {"300 K": null, "600 K": null, "900 K": null}, "undoped_seebeck_coefficient_by_axis_microvolt_per_K": {"a": {"300 K": null, "600 K": 97, "900 K": 67}, "b": {"300 K": -510, "600 K": -61, "900 K": 67}, "c": {"300 K": -552, "600 K": -199, "900 K": -101}}, "undoped_conductivity_over_relaxation_time_1e18_per_ohm_m_s": {"300 K": 3.1e-05, "600 K": 0.016, "900 K": 0.18}, "undoped_conductivity_over_relaxation_time_by_axis_1e18_per_ohm_m_s": {"a": {"300 K": 4.7e-05, "600 K": 0.026, "900 K": 0.3}, "b": {"300 K": 2.5e-05, "600 K": 0.011, "900 K": 0.12}, "c": {"300 K": 2e-05, "600 K": 0.0099, "900 K": 0.12}}, "undoped_carriers_of_each_sign_per_cm3": {"300 K": 120000000000000.0, "600 K": 1.2e+17, "900 K": 1.9e+18}, "fermi_level_below_the_valence_band_top_eV": {"300 K": [-0.04, 0.04, 0.17, 0.44], "600 K": [-0.15, -0.02, 0.14, 0.42], "900 K": [-0.22, -0.11, 0.1, 0.39]}, "conductivity_mass_in_electron_masses": {"300 K": [null, 0.33, 0.5, 0.98], "600 K": [0.41, 0.43, 0.56, 1.0], "900 K": [0.54, 0.55, 0.65, 1.1]}, "seebeck_mass_in_electron_masses": {"300 K": [0.33, 0.36, 0.44, 1.5], "600 K": [0.41, 0.42, 0.51, 1.3], "900 K": [0.53, 0.54, 0.63, 1.2]}, "highest_power_factor_over_relaxation_time_1e10_W_per_m_K2_s": {"300 K": null, "600 K": 16, "900 K": 25}, "doping_at_that_power_factor_per_cm3": {"300 K": null, "600 K": 1e+21, "900 K": 9e+20}, "seebeck_coefficient_at_that_power_factor_microvolt_per_K": {"300 K": null, "600 K": 76, "900 K": 101}, "with_a_coefficient_of_at_least_100_microvolt_per_K": {"highest_power_factor_over_relaxation_time_1e10_W_per_m_K2_s": {"300 K": null, "600 K": 8.6}, "doping_at_that_power_factor_per_cm3": {"300 K": null, "600 K": 2e+20}, "seebeck_coefficient_at_that_power_factor_microvolt_per_K": {"300 K": null, "600 K": 101}}, "gap_of_these_bands_eV": 0.52}, "structure": {"cell": {"a": 8.651, "b": 7.583, "c": 7.243}, "sites": [["Ag", "2a", 0, 0.1494, 0], ["Ag", "4b", 0.2335, 0.3052, 0.4507], ["P", "2a", 0, 0.819, 0.4723], ["Te", "2a", 0, 0.1173, 0.6102], ["Te", "2a", 0, 0.8065, 0.1286], ["Te", "4b", 0.2344, 0.6547, 0.5783]], "relaxed_in": "r²SCAN+rVV10", "starting_structure": "a calculated one from the Open Quantum Materials Database"}, "ground_state": {"method": "r²SCAN+rVV10", "program": "dft", "energy_above_hull_meV_per_atom": 83, "magnetic_order": "none"}, "notes_on_the_results": {"notes": ["The bands are r²SCAN's, corrected by a fit to HSE06's own levels at 47 k-points. Near the edges the fit misses a point that is left out of it by about 8 meV, on average.", "The bands have a gap of 0.52 eV, against a gap of 0.08 eV in r²SCAN with spin–orbit coupling. HSE06 was made self-consistent on a thin k-mesh, which can widen a narrow gap by about 0.05 eV.", "Within 0.3 eV of their top, the valence bands have maxima at Γ (one valley) and at Γ (one valley, 0.26 eV lower).", "The sums count the calculated bands' states within 1.2 eV of the band edges, with BoltzTraP2's limit on the Fermi function's argument (fd._FD_XMAX) set to 60. For the second set, our script finds the mean squared velocity at each energy in bins of 0.005 meV, on up to eight randomly shifted k-meshes.", "BoltzTraP2 interpolated the bands from 681 k-points that symmetry leaves distinct, and misses further points near the edges by about 2 meV. The crystal's lattice planes lie up to 8.7 Å apart, so each k-point near a band edge was put on a line of 12 across the zone, at right angles to those planes. As a check, the sums were repeated with lines of half as many, and with a Fourier series that is smoother from one line to the next, each time with other random shifts. That changes the given tables of Seebeck coefficients and conductivities by 5% or less, with a coefficient's size taken as at least 86 μV/K and at most 500. Any that it changes by over 5%, or doesn't give, is null, as is an axis's coefficient wherever its conductivity is. So is any mass or power factor that rests on one, or itself changes by over 10%, or whose best doping isn't settled.", "The undoped crystal's own electrons and holes change the coefficient by 10 μV/K or more up to 10¹⁸ per cm³ at 600 K and up to 10¹⁹ at 900 K, and the second set's often at heavier doping and lower temperature too. Those values hang on the gap, and on giving electrons and holes the same relaxation time.", "The highest power factor is sought among the dopings of 10¹⁷ to 10²¹ per cm³ that give the coefficient the carriers' own sign, and leave the Fermi level within 0.5 eV of the gap. At 600 K it is still rising at one of those limits. At 600 K its coefficient is under 100 μV/K in size, so the carriers' own conduction of heat would leave a poor thermoelectric."]}, "run_times": {"this_property": ["r²SCAN single point, 2 runs (16 atoms): 11 s (24 k-points) and 36 s (96 k-points) on 4 vCPUs (AMD EPYC).", "r²SCAN single point with band energies, 4 runs (16 atoms, 48 k-points): from 21 s (bands at 1 k-point) to 2.2 min (bands at 74 k-points) on 4 vCPUs, summing to 3.8 min.", "r²SCAN+SOC single point with band energies, 17 runs (16 atoms, 48 k-points): from 33 s (bands at 5 k-points) to 5.2 min (bands at 59 k-points) on 16 vCPUs, summing to 43 min.", "Gaussian-process model of a hybrid's correction to the bands, 4 runs: 1 to 2 s each on 4 vCPUs (AMD EPYC), summing to 7 s.", "HSE06+SOC single point with band energies, 7 runs (16 atoms, 8 k-points, bands at 6 k-points, light settings): 3.7 to 5.2 min each on 32 vCPUs (AMD EPYC), summing to 31 min.", "BoltzTraP2, band interpolation and Boltzmann transport, 3 runs (16 atoms, 16 bands): from 11 s to 22 s (both of those: 681 irreducible k-points) on 4 vCPUs (AMD EPYC), summing to 50 s.", "BoltzTraP2, band interpolation and search for valleys (16 atoms, 16 bands, 157 irreducible k-points): 6 s on 4 vCPUs (AMD EPYC).", "Together these used 29 vCPU-hours."]}}